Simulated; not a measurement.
{"formula": "Fe2Al", "space_group": "I4/mmm", "property": "Bader charges", "method": {"name": "r²SCAN, with Bader's analysis of the density", "program": "our DFT code", "known_error": "In our tests on over 100 crystals, our DFT code's and VASP's mean charges of an element differed by 0.01 e in the median, and by about 0.3 e at most, in perchlorates, where our DFT code's match a calculation with all the electrons."}, "notes": ["A Bader charge is not an oxidation state: in a salt it's usually smaller, and in an alloy it also counts how the atoms share the space.", "Our own script averages the atoms' charges, and gives any maximum of the density on a bond between two like atoms of a non-metal or metalloid to those atoms.", "Electrons between the atoms, as in an electride, count as an atom's unless the density has a maximum there.", "The remaining notes are on the crystal's structure and ground state.", "r²SCAN puts the magnetic metals Cr, Fe and Co too low in energy beside many of their compounds, so one that has been made can seem unstable, most of all where that element is among its competing phases.", "r²SCAN can give a metal moments that are too large, or that the real one lacks, and can choose the wrong order."], "structure": {"cell": {"a": 3.019, "c": 8.164}, "sites": [["Fe", "4e", 0, 0, 0.3253], ["Al", "2a", 0, 0, 0]], "relaxed_in": "r²SCAN", "starting_structure": "a calculated one from the Alexandria database"}, "values": {"mean_charges_e": {"Fe": -0.66, "Al": 1.32}, "mean_basin_volumes_Å3": {"Fe": 14.5, "Al": 8.1}}, "ground_state": {"method": "r²SCAN", "program": "our DFT code", "energy_above_hull_meV_per_atom": 27, "magnetic_order": "ferromagnetic"}, "notes_on_the_results": {"notes": ["The remaining notes are on the crystal's structure and ground state.", "The crystal lies 27 meV per atom above another structure of this formula, one from Alexandria in space group P-3m1."]}, "run_times": {"this_property": ["Our DFT code, r²SCAN single point with Bader charges (3 atoms, 6,561 k-points, spin-polarised): 47 s on 4 vCPUs (AMD EPYC)."]}}